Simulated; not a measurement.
{"formula": "C11H13Cl2N3O8", "space_group": "P2_1", "property": "effective masses", "method": {"name": "r²SCAN+rVV10 without spin–orbit coupling or phonons, as the bare bands' conductivity masses, averaged over each edge's carriers at 300 K", "program": "The DFT code and BoltzTraP2 26.3.1"}, "notes": ["A carrier's mass is the harmonic mean over directions.", "The distance to the next band is the least at one k-point, among the states within 0.1 eV of the edge.", "A density-of-states mass gives the effective density of states at 300 K, and can lie under the conductivity mass where a band isn't parabolic.", "Values are capped at 50 mₑ. A heavier mass is only rough, and the interpolation's noise can make it far too light.", "Coordinates of k are in the reciprocal axes of the conventional cell.", "The remaining notes are on the crystal's structure and ground state.", "In a crystal of molecules, the gap in r²SCAN+rVV10 was typically 35 to 45% narrower than by G₀W₀ in our tests."], "structure": {"cell": {"a": 5.939, "b": 13.699, "c": 9.391, "beta": 105.31}, "sites": [["C", "2a", 0.0138, 0, 0.2945], ["C", "2a", 0.038, 0.2629, 0.9569], ["C", "2a", 0.0179, 0.7803, 0.7628], ["C", "2a", 0.1407, 0.4517, 0.5046], ["C", "2a", 0.1529, 0.3352, 0.1972], ["C", "2a", 0.1557, 0.4532, 0.6568], ["C", "2a", 0.1795, 0.3258, 0.0545], ["C", "2a", 0.1601, 0.7199, 0.8658], ["C", "2a", 0.2001, 0.0478, 0.394], ["C", "2a", 0.2059, 0.0473, 0.54], ["C", "2a", 0.3108, 0.4054, 0.3005], ["H", "2a", 0.0046, 1.0002, 0.1776], ["H", "2a", 0.0541, 0.2497, 0.8467], ["H", "2a", 0.0392, 0.7824, 0.6519], ["H", "2a", 0.0485, 0.0054, 0.6978], ["H", "2a", 0.2323, 0.6662, 0.0756], ["H", "2a", 0.2786, 0.4788, 0.2538], ["H", "2a", 0.3134, 0.3661, 0.0205], ["H", "2a", 0.302, 0.4168, 0.7312], ["H", "2a", 0.2989, 0.6762, 0.8435], ["H", "2a", 0.3343, 0.0853, 0.3574], ["H", "2a", 0.3378, 0.0836, 0.6249], ["H", "2a", 0.4261, 0.3688, 0.5266], ["H", "2a", 0.4908, 0.3881, 0.3016], ["O", "2a", 0.009, 0.7362, 0.4039], ["O", "2a", 0.1109, 0.0396, 0.8926], ["O", "2a", 0.289, 0.641, 0.3279], ["O", "2a", 0.3309, 0.8121, 0.3447], ["O", "2a", 0.3667, 0.0935, 0.1159], ["O", "2a", 0.3768, 0.9284, 0.0414], ["O", "2a", 0.3888, 0.7178, 0.5635], ["O", "2a", 0.4834, 0.5538, 0.0868], ["N", "2a", 0.0397, -0.0009, 0.5877], ["N", "2a", 0.1288, 0.7129, 1.0017], ["N", "2a", 0.2966, 0.4039, 0.4511], ["Cl", "2a", 0.2543, 0.7264, 0.4112], ["Cl", "2a", 0.3444, 0.0285, 0.9921]], "relaxed_in": "r²SCAN+rVV10", "starting_structure": "a measured one from the Crystallography Open Database"}, "values": {"electron_mass_mₑ": 15, "electron_masses_by_direction_mₑ": {"along a": 6.7, "along b": 28, "normal to the ab plane": "over 50"}, "electron_density_of_states_mass_mₑ": 10, "effective_density_of_conduction_states_at_300_K_per_cm3": 8.3e+20, "conduction_bottom_at": "zone-boundary point k = (0.5, 0, −0.5)", "distance_to_the_next_conduction_band_eV": 0.0, "hole_mass_mₑ": 5.3, "hole_masses_by_direction_mₑ": {"along a": 1.8, "along b": "over 50", "normal to the ab plane": "over 50"}, "hole_density_of_states_mass_mₑ": 7.7, "effective_density_of_valence_states_at_300_K_per_cm3": 5.3e+20, "valence_top_at": "zone-boundary point k = (0, 0, 0.5)", "distance_to_the_next_valence_band_eV": 0.0}, "ground_state": {"method": "r²SCAN+rVV10", "program": "dft", "energy_above_hull_meV_per_atom": 630, "magnetic_order": "none"}, "notes_on_the_results": {"notes": ["Electrons, whose edge lies at the zone-boundary point k = (0.5, 0, −0.5): 6.73 mₑ along a, 27.6 along b and 92 normal to the ab plane, with a harmonic mean of 15.3. Their density-of-states mass, with all bands and valleys, is 10.3 mₑ. At the edge's own wavevector, the next band lies 0.05 eV higher. Among the states within 0.1 eV of the edge, that vertical distance falls to zero.", "Holes, whose edge lies at the zone-boundary point k = (0, 0, 0.5): 1.83 mₑ along a, 66 along b and 220 normal to the ab plane, with a harmonic mean of 5.29. Their density-of-states mass, with all bands and valleys, is 7.69 mₑ. At the edge's own wavevector, the next band lies 0.03 eV lower. Among the states within 0.1 eV of the edge, that vertical distance falls to zero.", "The remaining notes are on the crystal's structure and ground state.", "Its volume ends 7% smaller than in the measured structure from which it began. The calculation leaves out thermal and zero-point expansion."], "on_the_method": {"known_error": "We have no test on crystals of molecules or on bands as narrow as its electrons' and holes', whose masses depend strongly on the functional, and whose real carriers often hop as small polarons."}}, "run_times": {"this_property": ["r²SCAN+rVV10 single point with band energies, 4 runs (74 atoms, 12 k-points): from 57 s (bands at 32 k-points) to 4.9 min (bands at 320 k-points) on 16 vCPUs (Intel Xeon), summing to 13 min.", "BoltzTraP2, band interpolation and Boltzmann transport (74 atoms, 4 bands, 143 irreducible k-points): 2 s on 4 vCPUs (AMD EPYC).", "Together these used 3.4 vCPU-hours."]}}